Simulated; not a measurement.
{"formula": "Sr2FeHfO6", "space_group": "Fm-3m", "property": "band gap", "method": {"name": "HSE06, without phonons or spin–orbit coupling", "program": "dft", "known_error": "In our tests HSE06 left no gap in two magnets that are measured to have one of about 1 eV or more."}, "notes": ["The calculation keeps the crystal's symmetry, so it could miss a gap that needs orbitals or charges to order, or atoms to pair.", "The remaining notes are on the crystal's structure and ground state.", "r²SCAN+U can choose the wrong magnetic order, or give one to a crystal that really has none."], "caution": "The crystal's structure or ground state is in some doubt; see the notes after the results.", "values": {"band_gap_eV": 0.0, "sizes_of_the_largest_moments_within_atomic_spheres_μB": {"Fe": 3.57}}, "structure": {"cell": {"a": 7.963}, "sites": [["Sr", "8c", 0.25, 0.25, 0.25], ["Fe", "4a", 0, 0, 0], ["Hf", "4b", 0.5, 0.5, 0.5], ["O", "24e", 0.2433, 0, 0]], "relaxed_in": "r²SCAN+U (U = 2.5 eV on Fe)", "starting_structure": "a calculated one from the Materials Project"}, "ground_state": {"method": "r²SCAN+U", "program": "dft", "energy_above_hull_meV_per_atom": 54, "band_gap_eV": 0.0, "band_gap_with_spin_orbit_eV": 0.0, "magnetic_order": "antiferromagnetic"}, "notes_on_the_results": {"notes": ["The remaining notes are on the crystal's structure and ground state.", "Another structure of this formula, one from the Materials Project in space group C2/m, lies 8 meV per atom below the crystal.", "The Fe ions lie on a symmetry axis and, by a rough count from the net moment, may have their d level partly filled, and no run started from a Jahn–Teller distortion that alternates from ion to ion. So r²SCAN+U could have missed a gap that needs such a distortion, or an order of the orbitals or charges.", "The crystal comes out as a metal with its U, which suits insulators: a U favours moments, and an order of charges or orbitals that would open a gap can be missed."]}, "run_times": {"this_property": ["HSE06 single point with band energies, 2 runs (20 atoms, 64 k-points, bands at 4 k-points, spin-polarised): 66 to 78 s each on 16 vCPUs (AMD EPYC).", "PBEsol+U single point, 6 runs (20 atoms, 18 k-points, spin-polarised): 8 to 9 s each on 4 vCPUs (AMD EPYC), summing to 53 s.", "PBEsol+U search for the lowest filling of the orbitals (20 atoms, 18 k-points, spin-polarised, light settings): 9 s on 4 vCPUs (AMD EPYC).", "Together these used 43 vCPU-minutes."]}}